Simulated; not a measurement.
{"formula": "RbAuUSe3", "space_group": "Cmcm", "property": "band gap", "method": {"name": "HSE06, without phonons or spin–orbit coupling", "program": "dft", "known_error": "We have no test on such magnets, and in our tests on four magnetic dioxides of actinides HSE06 missed the measured gap by 0.3 eV on average."}, "notes": ["The least direct gap is taken within one spin.", "HSE06's band edges were sought on its k-mesh, at points where the ground state's bands lie at or near their edges, and where its own levels pointed to a narrower gap. So a place that symmetry doesn't fix is usually taken from those bands, and is only rough.", "HSE06 with spin–orbit coupling isn't set up here for magnets.", "Spin–orbit coupling, which is left out, splits a partly filled f shell, and may change this gap markedly.", "Coordinates of k are in the reciprocal axes of the conventional cell.", "The remaining notes are on the crystal's structure and ground state.", "A partly filled 5f shell has several states in r²SCAN, and a calculation can end in one that is up to 0.1 eV per atom above the lowest, with another gap and another ranking of the magnetic orders.", "The ground state's moments on uranium are the spins alone, without the orbital moments that spin–orbit coupling brings. The real moments on uranium, and their order, may be quite different, or they may vanish.", "r²SCAN puts the filled 5f levels of uranium too high and the empty ones too low, so the real gap may be much wider than r²SCAN's.", "r²SCAN+rVV10 can choose the wrong magnetic order, or give one to a crystal that really has none."], "caution": "The crystal's structure or ground state is in some doubt; see the notes after the results.", "values": {"band_gap_eV": 1.91, "gap_type": "between opposite spins", "valence_top_at": "Γ", "conduction_bottom_at": "near k = (0.41, 0, 0)", "least_direct_gap_eV": 2.11, "least_direct_gap_at": "zone-boundary point k = (0, 1, 0)", "band_gap_with_spin_orbit_eV": null}, "structure": {"cell": {"a": 4.171, "b": 15.013, "c": 10.738}, "sites": [["Rb", "4c", 0, 0.2517, 0.25], ["Au", "4c", 0, 0.5442, 0.25], ["U", "4a", 0, 0, 0], ["Se", "4c", 0, 0.9336, 0.25], ["Se", "8f", 0, 0.3707, 0.5438]], "relaxed_in": "r²SCAN+rVV10", "starting_structure": "a calculated one from the Materials Project"}, "ground_state": {"method": "r²SCAN+rVV10", "program": "dft", "energy_above_hull_meV_per_atom": 0, "band_gap_eV": 0.5, "magnetic_order": "ferromagnetic", "kind_of_order_is_decided_in_this_method": false}, "notes_on_the_results": {"notes": ["The valence top is in the minority spin, and the conduction bottom in the other.", "The remaining notes are on the crystal's structure and ground state.", "The magnetic order is undecided, since the lowest states are too close to rank with confidence.", "The magnetic order is in doubt, since the runs that ranked the orders may have filled the orbitals differently."]}, "run_times": {"this_property": ["HSE06 single point with band energies, 2 runs (12 atoms, 24 k-points, bands at 5 k-points, spin-polarised): 9.2 to 15 min each on 16 vCPUs (AMD EPYC).", "PBEsol+U single point, 2 runs (12 atoms, 10 k-points, spin-polarised): 14 to 54 s each on 4 vCPUs (AMD EPYC).", "PBEsol+U search for the lowest filling of the orbitals (12 atoms, 10 k-points, spin-polarised, light settings): 1.8 min on 4 vCPUs (AMD EPYC).", "Together these used 6.6 vCPU-hours."]}}